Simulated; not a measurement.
{"material": "amorphous Ti₀.₇Al₀.₃O₁.₈₅ on Si₃Ge", "family": "amorphous insulators on silicon, germanium and other cubic channels", "design": {"channel": "Si3Ge", "host": "Ti", "guest": "Al", "share": 0.3, "nitrogen": 0}, "what": "one periodic stack of amorphous Ti₀.₇Al₀.₃O₁.₈₅ and Si₃Ge(001), with two interfaces", "formula": "Al12Ti28Ge24O90Si64", "method": "A stack is periodic, with two abrupt interfaces on Si₃Ge(001), and has no native oxide, interlayer, hydrogen or fixed charge. The insulator has just enough extra anions to take the electrons of the faces' cut bonds. The channel is an unstrained, ordered cell of eight atoms, and not a random alloy. The insulator was melted and quenched between the faces by the learned potential PET-MAD, with every mass set to 25 u, under restraints that keep the channel whole, its back bonds free of anions, the anions apart and the film unpolarised. Then r²SCAN relaxed it for up to about eight steps at one k-point, with the channel's inner planes held, and lined up the two sides by the potentials at their atoms. The insulator's edges are medians over 6 cells of the glass alone, which PET-MAD quenched and r²SCAN relaxed. They are from PBE0 with 1/ε∞ of exact exchange, in one snapshot of PET-MAD's zero-point and 300 K vibrations. The channel's edges are HSE06's at r²SCAN's lattice, with the valence edge raised as spin–orbit coupling raises r²SCAN's. The code is our DFT code, but for the channel's lattice and spin–orbit shift and the glass's ε∞, which are VASP's.", "check_against_measurements": {"summary": "This method failed its check, against internal photoemission from one group on 12 channels and photoemission from seven groups on silicon. Between channels, a change in the insulator's conduction edge over the channel's valence edge was 0.68 eV off (root mean square), where 0.5 was allowed and predicting no change gives 0.70. A change of insulator was 0.69 eV off for electrons, against 0.64, and 0.87 for holes, against 0.92. Without silica, both were about twice as far off as predicting no change. Against internal photoemission, the conduction edges of insulators other than silica lay 0.5 eV too low on silicon, on average, and 0.5 eV too high on germanium. Barriers for holes were 0.7 eV too high on average, and Al₂O₃'s and HfO₂'s on silicon 0.9 to 2.3 eV too high. Nine of the alloy channels weren't compared, SiGe among them. The channel's gap, which the barrier for electrons subtracts, is unchecked, as are the density, the permittivity and the bonds.", "properties": {}}, "caveats": ["The potential feels no long-range field, and it sets where the ions near the interface end up, and so the interface's dipole. Melting eight pairs again in r²SCAN moved their mean barriers by up to 0.7 eV, and the standard errors leave that out.", "A stack has a gap if r²SCAN gives it over 0.3 eV at its one k-point. The others are averaged in, and the mean is unsound if they are the majority.", "By our own rule, a cell is partly crystallised if its cations' strongest Bragg peak is over half a perfect crystal's. Glassy ones have 0.15 to 0.4 of it, and some lie between.", "The hybrid's gaps of these glasses can miss those of real films by about 2 eV either way. Silica's is 9.9 eV against a measured 8.9 (Afanas'ev and Stesmans, 2000)."], "against_photoemission": "This very pair wasn't compared. In the check's TiO₂ on Si, the barrier for holes is 1.13 eV above one group's measured value. This design may miss by another amount.", "this_stack": {"electron_barrier_ev": null, "hole_barrier_ev": null, "r2scan_gap_at_one_k_point_ev": 0.226}, "mean_of_all_stacks": {"electron_barrier_ev": null, "hole_barrier_ev": null, "percent_with_a_gap": 20.0}, "partly_crystallised": false, "strongest_bragg_peak_of_the_cations": 0.257, "mean_atom_of_the_channel_faces": {"bonds_to_insulator_anions": 2.0, "bonds_to_insulator_cations": 0.0, "bonds_along_the_face": 0.0, "share_with_under_four_bonds": 0.0}, "largest_force_left_ev_angstrom": 0.062, "quench_ps": 14.1, "structure_from_learned_potential": {"lattice_angstrom": [[10.99, 0.0, 0.0], [0.0, 10.99, 0.0], [0.0, 0.0, 30.044]], "sites_fractional": [["Si", 0.9754, 0.9751, 0.4593], ["Si", 0.2669, 0.2574, 0.4518], ["Si", 0.9746, 0.4883, 0.4581], ["Si", 0.2713, 0.7695, 0.4583], ["Si", 0.4605, 0.9913, 0.4576], ["Si", 0.7811, 0.2709, 0.4615], ["Si", 0.4716, 0.4701, 0.4505], ["Si", 0.7612, 0.7768, 0.4681], ["Ge", 0.1153, 0.3729, 0.4138], ["Si", 0.3684, 0.1203, 0.4057], ["Ge", 0.118, 0.8667, 0.4141], ["Si", 0.373, 0.6262, 0.4113], ["Ge", 0.6281, 0.3637, 0.4137], ["Si", 0.8771, 0.1243, 0.4144], ["Ge", 0.6188, 0.8784, 0.4189], ["Si", 0.8653, 0.6333, 0.4165], ["Si", 0.9973, 0.246, 0.3664], ["Ge", 0.2406, 0.993, 0.3643], ["Si", 0.9947, 0.7445, 0.3671], ["Ge", 0.245, 0.4997, 0.3663], ["Si", 0.501, 0.246, 0.3651], ["Ge", 0.7465, 0.0007, 0.3684], ["Si", 0.5014, 0.7513, 0.3677], ["Ge", 0.7483, 0.5013, 0.3677], ["Si", 0.1236, 0.1264, 0.3201], ["Si", 0.3764, 0.3736, 0.3201], ["Si", 0.1236, 0.6264, 0.3201], ["Si", 0.3764, 0.8736, 0.3201], ["Si", 0.6236, 0.1264, 0.3201], ["Si", 0.8764, 0.3736, 0.3201], ["Si", 0.6236, 0.6264, 0.3201], ["Si", 0.8764, 0.8736, 0.3201], ["Si", 0.9986, 0.0014, 0.2754], ["Si", 0.2514, 0.2486, 0.2754], ["Si", 0.9986, 0.5014, 0.2754], ["Si", 0.2514, 0.7486, 0.2754], ["Si", 0.4986, 0.0014, 0.2754], ["Si", 0.7514, 0.2486, 0.2754], ["Si", 0.4986, 0.5014, 0.2754], ["Si", 0.7514, 0.7486, 0.2754], ["Ge", 0.1236, 0.3736, 0.2296], ["Si", 0.3764, 0.1264, 0.2296], ["Ge", 0.1236, 0.8736, 0.2296], ["Si", 0.3764, 0.6264, 0.2296], ["Ge", 0.6236, 0.3736, 0.2296], ["Si", 0.8764, 0.1264, 0.2296], ["Ge", 0.6236, 0.8736, 0.2296], ["Si", 0.8764, 0.6264, 0.2296], ["Si", 0.9986, 0.2486, 0.1829], ["Ge", 0.2514, 0.0014, 0.1829], ["Si", 0.9986, 0.7486, 0.1829], ["Ge", 0.2514, 0.5014, 0.1829], ["Si", 0.4986, 0.2486, 0.1829], ["Ge", 0.7514, 0.0014, 0.1829], ["Si", 0.4986, 0.7486, 0.1829], ["Ge", 0.7514, 0.5014, 0.1829], ["Si", 0.1236, 0.1264, 0.1372], ["Si", 0.3764, 0.3736, 0.1372], ["Si", 0.1236, 0.6264, 0.1372], ["Si", 0.3764, 0.8736, 0.1372], ["Si", 0.6236, 0.1264, 0.1372], ["Si", 0.8764, 0.3736, 0.1372], ["Si", 0.6236, 0.6264, 0.1372], ["Si", 0.8764, 0.8736, 0.1372], ["Si", 0.9967, 0.0061, 0.0924], ["Si", 0.2507, 0.2439, 0.0906], ["Si", 0.0032, 0.5051, 0.0934], ["Si", 0.2556, 0.7464, 0.0892], ["Si", 0.5006, 0.9991, 0.0897], ["Si", 0.751, 0.2446, 0.0924], ["Si", 0.5008, 0.5002, 0.0921], ["Si", 0.7546, 0.7511, 0.0923], ["Ge", 0.1265, 0.3805, 0.0478], ["Si", 0.3725, 0.1171, 0.0423], ["Ge", 0.1157, 0.8739, 0.0479], ["Si", 0.4001, 0.6332, 0.042], ["Ge", 0.6111, 0.3553, 0.0476], ["Si", 0.8883, 0.1419, 0.0449], ["Ge", 0.6325, 0.8734, 0.0435], ["Si", 0.8895, 0.6359, 0.0471], ["Si", 0.9761, 0.3023, 0.9984], ["Ge", 0.2517, 0.9711, 0.9961], ["Si", 0.9786, 0.7842, 0.995], ["Ge", 0.277, 0.4895, 0.0025], ["Si", 0.4667, 0.2608, 0.9938], ["Ge", 0.7748, 0.0026, 0.9991], ["Si", 0.5719, 0.7089, 0.9937], ["Ge", 0.7584, 0.4894, 0.0153], ["O", 0.691, 0.0963, 0.586], ["Al", 0.0748, 0.5121, 0.792], ["Ti", 0.1055, 0.1232, 0.5484], ["O", 0.39, 0.5369, 0.7194], ["O", 0.2715, 0.3355, 0.6638], ["O", 0.0917, 0.0117, 0.5951], ["O", 0.7509, 0.2175, 0.5104], ["O", 0.8286, 0.9031, 0.8814], ["O", 0.2228, 0.7276, 0.5084], ["O", 0.5045, 0.0295, 0.7995], ["O", 0.6488, 0.2614, 0.7794], ["O", 0.4331, 0.3101, 0.7201], ["O", 0.7375, 0.0783, 0.9484], ["O", 0.9728, 0.2095, 0.5582], ["O", 0.9929, 0.105, 0.8966], ["O", 0.4511, 0.9984, 0.6644], ["O", 0.2487, 0.2384, 0.8951], ["O", 0.033, 0.5455, 0.5035], ["Al", 0.939, 0.7903, 0.8943], ["O", 0.5657, 0.88, 0.5788], ["Ti", 0.695, 0.4786, 0.6237], ["O", 0.6899, 0.9449, 0.6594], ["O", 0.4395, 0.6972, 0.5575], ["O", 0.2504, 0.7435, 0.7047], ["Ti", 0.306, 0.0159, 0.6207], ["O", 0.7025, 0.7354, 0.5162], ["Al", 0.2428, 0.3642, 0.6066], ["Ti", 0.37, 0.4002, 0.7711], ["Al", 0.1251, 0.1609, 0.9222], ["O", 0.7292, 0.1406, 0.8545], ["O", 0.0466, 0.0316, 0.5014], ["O", 0.4797, 0.0814, 0.5004], ["Ti", 0.9855, 0.9653, 0.6389], ["Ti", 0.1537, 0.5755, 0.5438], ["Al", 0.9351, 0.0094, 0.7607], ["O", 0.8899, 0.9404, 0.7026], ["O", 0.7338, 0.4281, 0.8536], ["Ti", 0.6078, 0.7208, 0.5678], ["O", 0.906, 0.1581, 0.7306], ["O", 0.0563, 0.8885, 0.7608], ["O", 0.3711, 0.8759, 0.4723], ["Ti", 0.3883, 0.1696, 0.5413], ["O", 0.2967, 0.8257, 0.9756], ["O", 0.6345, 0.0576, 0.7295], ["O", 0.7469, 0.3437, 0.5956], ["Ti", 0.4876, 0.9809, 0.7244], ["O", 0.5278, 0.2665, 0.8695], ["O", 0.2372, 0.2175, 0.5808], ["Ti", 0.7888, 0.0903, 0.6882], ["O", 0.2107, 0.574, 0.9601], ["O", 0.2268, 0.4651, 0.7865], ["O", 0.4422, 0.1068, 0.5967], ["O", 0.8183, 0.6808, 0.8915], ["Ti", 0.0058, 0.494, 0.642], ["O", 0.9665, 0.4398, 0.7543], ["Al", 0.4078, 0.432, 0.672], ["O", 0.2155, 0.0905, 0.6637], ["O", 0.4573, 0.3167, 0.5471], ["Ti", 0.6236, 0.1179, 0.9074], ["O", 0.5457, 0.7192, 0.8601], ["Ti", 0.3647, 0.6967, 0.7406], ["Ti", 0.3646, 0.3199, 0.869], ["Al", 0.6159, 0.3523, 0.8289], ["O", 0.0834, 0.6237, 0.6689], ["O", 0.1916, 0.0403, 0.9499], ["O", 0.882, 0.1045, 0.6383], ["Ti", 0.4484, 0.483, 0.5533], ["O", 0.3646, 0.4891, 0.8705], ["O", 0.0732, 0.6597, 0.7658], ["Ti", 0.0303, 0.7539, 0.7201], ["O", 0.5704, 0.4305, 0.6635], ["O", 0.8654, 0.3945, 0.9843], ["O", 0.3474, 0.0765, 0.7402], ["O", 0.5146, 0.5213, 0.4982], ["Ti", 0.3881, 0.6508, 0.8551], ["O", 0.7873, 0.988, 0.7886], ["Ti", 0.3063, 0.8042, 0.561], ["O", 0.8856, 0.8441, 0.6184], ["Ti", 0.6602, 0.0885, 0.7946], ["O", 0.0863, 0.8557, 0.6681], ["O", 0.6043, 0.5406, 0.5777], ["O", 0.9955, 0.3573, 0.6716], ["O", 0.7289, 0.4618, 0.7256], ["O", 0.2897, 0.7271, 0.8904], ["O", 0.2432, 0.191, 0.5002], ["Al", 0.2141, 0.7238, 0.9422], ["O", 0.6576, 0.5903, 0.9848], ["Al", 0.351, 0.0862, 0.7998], ["O", 0.0423, 0.7587, 0.9442], ["O", 0.2828, 0.4909, 0.5321], ["Al", 0.1887, 0.743, 0.6478], ["O", 0.5216, 0.1878, 0.9523], ["O", 0.2955, 0.972, 0.5556], ["O", 0.3068, 0.8445, 0.624], ["Ti", 0.8398, 0.5525, 0.8496], ["O", 0.4804, 0.8158, 0.7337], ["O", 0.0585, 0.2652, 0.9579], ["Ti", 0.5814, 0.0057, 0.6147], ["O", 0.345, 0.2499, 0.8094], ["O", 0.8508, 0.5392, 0.6308], ["Al", 0.844, 0.5552, 0.7456], ["Ti", 0.6526, 0.8103, 0.8923], ["O", 0.3767, 0.3714, 0.9781], ["O", 0.0575, 0.8106, 0.8544], ["Ti", 0.8017, 0.2086, 0.5688], ["Ti", 0.8885, 0.0545, 0.8571], ["O", 0.5841, 0.9661, 0.8902], ["O", 0.8091, 0.6172, 0.7964], ["O", 0.3706, 0.4706, 0.6129], ["O", 0.6774, 0.7084, 0.6284], ["O", 0.3704, 0.3627, 0.4578], ["Ti", 0.7824, 0.7993, 0.6612], ["O", 0.8714, 0.8777, 0.9796], ["O", 0.2499, 0.9735, 0.8192], ["O", 0.1446, 0.2444, 0.7367], ["O", 0.8687, 0.6917, 0.7092], ["O", 0.7077, 0.2381, 0.6836], ["Ti", 0.6288, 0.3377, 0.7197], ["Ti", 0.268, 0.1996, 0.7041], ["O", 0.503, 0.447, 0.7998], ["O", 0.1795, 0.6986, 0.5884], ["O", 0.99, 0.0705, 0.8111], ["O", 0.1122, 0.4586, 0.5935], ["O", 0.9998, 0.5145, 0.8429], ["O", 0.309, 0.718, 0.8004], ["Ti", 0.1593, 0.8412, 0.8104], ["Al", 0.9943, 0.2967, 0.7258], ["O", 0.8703, 0.8778, 0.4762], ["O", 0.8735, 0.3854, 0.4709], ["O", 0.5851, 0.7779, 0.946]]}, "structure_after_r2scan": {"lattice_angstrom": [[10.99, 0.0, 0.0], [0.0, 10.99, 0.0], [0.0, 0.0, 30.044]], "sites_fractional": [["Si", 0.9733, 0.9787, 0.4575], ["Si", 0.2698, 0.2557, 0.452], ["Si", 0.9755, 0.4851, 0.4586], ["Si", 0.2695, 0.7688, 0.4586], ["Si", 0.4601, 0.9882, 0.4568], ["Si", 0.7788, 0.2737, 0.4573], ["Si", 0.4701, 0.4706, 0.4508], ["Si", 0.7649, 0.7782, 0.4674], ["Ge", 0.1165, 0.3711, 0.4146], ["Si", 0.3702, 0.12, 0.4058], ["Ge", 0.1168, 0.8669, 0.4145], ["Si", 0.3723, 0.6266, 0.412], ["Ge", 0.6255, 0.3678, 0.4125], ["Si", 0.8762, 0.1258, 0.4126], ["Ge", 0.6195, 0.877, 0.4192], ["Si", 0.8684, 0.6329, 0.4175], ["Si", 0.9987, 0.2469, 0.3656], ["Ge", 0.2413, 0.9929, 0.3643], ["Si", 0.9948, 0.7443, 0.3668], ["Ge", 0.2456, 0.4994, 0.3664], ["Si", 0.5007, 0.2462, 0.3645], ["Ge", 0.7462, 0.0001, 0.3675], ["Si", 0.5008, 0.7507, 0.3676], ["Ge", 0.7505, 0.5035, 0.3672], ["Si", 0.1236, 0.1264, 0.3201], ["Si", 0.3764, 0.3736, 0.3201], ["Si", 0.1236, 0.6264, 0.3201], ["Si", 0.3764, 0.8736, 0.3201], ["Si", 0.6236, 0.1264, 0.3201], ["Si", 0.8764, 0.3736, 0.3201], ["Si", 0.6236, 0.6264, 0.3201], ["Si", 0.8764, 0.8736, 0.3201], ["Si", 0.9986, 0.0014, 0.2754], ["Si", 0.2514, 0.2486, 0.2754], ["Si", 0.9986, 0.5014, 0.2754], ["Si", 0.2514, 0.7486, 0.2754], ["Si", 0.4986, 0.0014, 0.2754], ["Si", 0.7514, 0.2486, 0.2754], ["Si", 0.4986, 0.5014, 0.2754], ["Si", 0.7514, 0.7486, 0.2754], ["Ge", 0.1236, 0.3736, 0.2296], ["Si", 0.3764, 0.1264, 0.2296], ["Ge", 0.1236, 0.8736, 0.2296], ["Si", 0.3764, 0.6264, 0.2296], ["Ge", 0.6236, 0.3736, 0.2296], ["Si", 0.8764, 0.1264, 0.2296], ["Ge", 0.6236, 0.8736, 0.2296], ["Si", 0.8764, 0.6264, 0.2296], ["Si", 0.9986, 0.2486, 0.1829], ["Ge", 0.2514, 0.0014, 0.1829], ["Si", 0.9986, 0.7486, 0.1829], ["Ge", 0.2514, 0.5014, 0.1829], ["Si", 0.4986, 0.2486, 0.1829], ["Ge", 0.7514, 0.0014, 0.1829], ["Si", 0.4986, 0.7486, 0.1829], ["Ge", 0.7514, 0.5014, 0.1829], ["Si", 0.1236, 0.1264, 0.1372], ["Si", 0.3764, 0.3736, 0.1372], ["Si", 0.1236, 0.6264, 0.1372], ["Si", 0.3764, 0.8736, 0.1372], ["Si", 0.6236, 0.1264, 0.1372], ["Si", 0.8764, 0.3736, 0.1372], ["Si", 0.6236, 0.6264, 0.1372], ["Si", 0.8764, 0.8736, 0.1372], ["Si", 0.9968, 0.0056, 0.0923], ["Si", 0.2493, 0.2445, 0.091], ["Si", 0.0029, 0.5058, 0.094], ["Si", 0.2556, 0.7463, 0.0896], ["Si", 0.4991, 0.9997, 0.0905], ["Si", 0.7505, 0.2446, 0.0921], ["Si", 0.5014, 0.4991, 0.0922], ["Si", 0.7542, 0.7519, 0.0925], ["Ge", 0.1258, 0.3825, 0.0484], ["Si", 0.3704, 0.1162, 0.0432], ["Ge", 0.1159, 0.8728, 0.0476], ["Si", 0.3986, 0.632, 0.0425], ["Ge", 0.6106, 0.355, 0.0469], ["Si", 0.8889, 0.1425, 0.0444], ["Ge", 0.6292, 0.8742, 0.0442], ["Si", 0.8877, 0.6349, 0.0476], ["Si", 0.9762, 0.3054, 0.9993], ["Ge", 0.2508, 0.9718, 0.9966], ["Si", 0.9758, 0.782, 0.9967], ["Ge", 0.276, 0.49, 0.0032], ["Si", 0.4631, 0.2596, 0.9957], ["Ge", 0.774, 0.9999, 0.0019], ["Si", 0.5681, 0.7099, 0.996], ["Ge", 0.7568, 0.4901, 0.0159], ["O", 0.7255, 0.09, 0.5865], ["Al", 0.0761, 0.5106, 0.7914], ["Ti", 0.1042, 0.1278, 0.5463], ["O", 0.3965, 0.5217, 0.7193], ["O", 0.2745, 0.3247, 0.664], ["O", 0.0823, 0.9978, 0.5857], ["O", 0.7397, 0.216, 0.5054], ["O", 0.8315, 0.9036, 0.8858], ["O", 0.2219, 0.7258, 0.5094], ["O", 0.4994, 0.0153, 0.7988], ["O", 0.645, 0.2449, 0.7799], ["O", 0.4379, 0.2943, 0.7189], ["O", 0.73, 0.0704, 0.9499], ["O", 0.9712, 0.2161, 0.5582], ["O", 0.9857, 0.1136, 0.9021], ["O", 0.4713, 0.99, 0.6663], ["O", 0.2455, 0.2384, 0.8934], ["O", 0.0343, 0.5389, 0.5051], ["Al", 0.9363, 0.7849, 0.8953], ["O", 0.5844, 0.8821, 0.5817], ["Ti", 0.6952, 0.4759, 0.6231], ["O", 0.7045, 0.9366, 0.66], ["O", 0.4425, 0.7076, 0.5571], ["O", 0.2654, 0.731, 0.7042], ["Ti", 0.3382, 0.0011, 0.6252], ["O", 0.7045, 0.7353, 0.5159], ["Al", 0.2443, 0.3585, 0.607], ["Ti", 0.3683, 0.387, 0.7698], ["Al", 0.1239, 0.167, 0.9245], ["O", 0.7238, 0.1423, 0.8571], ["O", 0.0447, 0.0442, 0.4982], ["O", 0.4805, 0.0752, 0.5008], ["Ti", 0.9997, 0.9508, 0.6335], ["Ti", 0.1548, 0.5734, 0.5448], ["Al", 0.9358, 0.0004, 0.7689], ["O", 0.8833, 0.9142, 0.7147], ["O", 0.7327, 0.4205, 0.8517], ["Ti", 0.6102, 0.7205, 0.567], ["O", 0.9099, 0.1465, 0.736], ["O", 0.0589, 0.8862, 0.7646], ["O", 0.3672, 0.8767, 0.4729], ["Ti", 0.3906, 0.1588, 0.5422], ["O", 0.2952, 0.8275, 0.974], ["O", 0.6439, 0.0338, 0.7346], ["O", 0.7423, 0.3447, 0.5923], ["Ti", 0.4953, 0.9665, 0.7288], ["O", 0.5213, 0.2595, 0.8697], ["O", 0.2373, 0.2158, 0.5798], ["Ti", 0.8022, 0.0653, 0.6939], ["O", 0.2117, 0.5737, 0.9598], ["O", 0.2267, 0.4562, 0.7863], ["O", 0.4625, 0.1062, 0.598], ["O", 0.8126, 0.6789, 0.8891], ["Ti", 0.0081, 0.4872, 0.6438], ["O", 0.9715, 0.432, 0.7544], ["Al", 0.4136, 0.4183, 0.6716], ["O", 0.2274, 0.0765, 0.6597], ["O", 0.4623, 0.3072, 0.5461], ["Ti", 0.6171, 0.1133, 0.9101], ["O", 0.5405, 0.7135, 0.862], ["Ti", 0.3733, 0.6821, 0.741], ["Ti", 0.3607, 0.3174, 0.8666], ["Al", 0.6155, 0.3378, 0.8293], ["O", 0.0829, 0.6177, 0.6707], ["O", 0.1903, 0.0456, 0.951], ["O", 0.9095, 0.0819, 0.648], ["Ti", 0.452, 0.4706, 0.5526], ["O", 0.3624, 0.4869, 0.8719], ["O", 0.0717, 0.6606, 0.7664], ["Ti", 0.0162, 0.7607, 0.7227], ["O", 0.5768, 0.4144, 0.6635], ["O", 0.8636, 0.3949, 0.9845], ["O", 0.3478, 0.0616, 0.7394], ["O", 0.5154, 0.5198, 0.4989], ["Ti", 0.3835, 0.6471, 0.8566], ["O", 0.7881, 0.9794, 0.797], ["Ti", 0.3057, 0.8022, 0.5617], ["O", 0.8922, 0.8259, 0.6206], ["Ti", 0.6583, 0.0754, 0.7997], ["O", 0.09, 0.8499, 0.6712], ["O", 0.6004, 0.5406, 0.5783], ["O", 0.9968, 0.3481, 0.6728], ["O", 0.7381, 0.4331, 0.7251], ["O", 0.279, 0.7267, 0.8889], ["O", 0.2465, 0.186, 0.5003], ["Al", 0.2106, 0.7238, 0.9427], ["O", 0.655, 0.5929, 0.9859], ["Al", 0.3463, 0.0741, 0.7991], ["O", 0.0377, 0.7556, 0.9452], ["O", 0.2851, 0.4888, 0.534], ["Al", 0.1911, 0.7334, 0.6502], ["O", 0.5154, 0.1844, 0.9535], ["O", 0.3126, 0.9706, 0.5601], ["O", 0.3122, 0.8332, 0.626], ["Ti", 0.8358, 0.5479, 0.8479], ["O", 0.491, 0.8013, 0.7353], ["O", 0.0634, 0.2771, 0.9588], ["Ti", 0.6048, 0.0112, 0.6151], ["O", 0.3415, 0.237, 0.8075], ["O", 0.8523, 0.5304, 0.6319], ["Al", 0.8435, 0.539, 0.7446], ["Ti", 0.6485, 0.8064, 0.8937], ["O", 0.3728, 0.3691, 0.9795], ["O", 0.0531, 0.7993, 0.8546], ["Ti", 0.8013, 0.2169, 0.5613], ["Ti", 0.8846, 0.0566, 0.8629], ["O", 0.582, 0.962, 0.8885], ["O", 0.803, 0.6067, 0.794], ["O", 0.3759, 0.4593, 0.6133], ["O", 0.6775, 0.698, 0.629], ["O", 0.3708, 0.3625, 0.46], ["Ti", 0.7839, 0.7844, 0.6619], ["O", 0.8687, 0.8753, 0.9816], ["O", 0.2492, 0.9596, 0.8192], ["O", 0.1483, 0.2299, 0.735], ["O", 0.8654, 0.6764, 0.7092], ["O", 0.706, 0.2055, 0.683], ["Ti", 0.6329, 0.3134, 0.7179], ["Ti", 0.2725, 0.1859, 0.7027], ["O", 0.4965, 0.4294, 0.8017], ["O", 0.1789, 0.696, 0.59], ["O", 0.9904, 0.0671, 0.8178], ["O", 0.1155, 0.456, 0.5954], ["O", 0.9964, 0.5129, 0.8416], ["O", 0.3111, 0.705, 0.7999], ["Ti", 0.1611, 0.8248, 0.8122], ["Al", 0.9974, 0.2863, 0.7269], ["O", 0.8705, 0.8822, 0.4773], ["O", 0.8724, 0.3837, 0.4721], ["O", 0.5832, 0.7791, 0.9473]]}, "definitions": "The barrier for holes is the channel's valence edge less the insulator's, and that for electrons is the insulator's conduction edge less the channel's. By our own rule, the glass's valence edge passes over one filled level for every 20 anions, which in oxides usually puts it 0.2 to 0.7 eV under the highest, and with nitrogen can put it further. Its conduction edge passes over up to as many empty levels that are spread over fewer than ten atoms.", "notes_on_the_results": {"why_null": "Most of this design's stacks have no gap, so charge can cross their interfaces and pin the line-up. The mean barriers are left null, as are those of each stack with no gap."}, "run_times": ["r²SCAN and HSE06 on the channel's crystal in our DFT code (8 atoms): 120 s on 16 vCPUs (Intel Xeon).", "melt, quench and vibrations of the glass with PET-MAD, 6 runs (114 atoms): 1,011 to 3,259 s each on 4 vCPUs (AMD EPYC, Intel Xeon).", "r²SCAN relaxation of the glass in our DFT code, 6 runs (114 atoms): 155 to 1,145 s each on 16 vCPUs (AMD EPYC, Intel Xeon).", "levels of the glass in our DFT code, once with HSE06 and twice with dielectric-dependent PBE0, 6 runs (114 atoms): 428 to 789 s each on 16 vCPUs (AMD EPYC, Intel Xeon).", "melt and quench of the insulator on the channel with PET-MAD, 10 runs (218 atoms): 597 to 5,434 s each on 16 vCPUs (AMD EPYC, Intel Xeon).", "r²SCAN relaxation of the stack in our DFT code, 10 runs (218 atoms): 135 to 480 s each on 16 vCPUs (AMD EPYC, Intel Xeon)."]}